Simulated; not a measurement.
{"formula": "Li2PbNpS4", "space_group": "P2/m", "property": "band gap", "method": {"name": "HSE06, without phonons or spin–orbit coupling", "program": "dft", "known_error": "We have no test on such magnets, and in our tests on four magnetic dioxides of actinides HSE06 missed the measured gap by 0.3 eV on average."}, "notes": ["Whether the gap is direct is judged in the zone of the magnetic cell, which is twice as large as the crystal's primitive cell and folds its bands.", "Spin–orbit coupling, which is left out, splits a partly filled f shell, and may change this gap markedly.", "The remaining notes are on the crystal's structure and ground state.", "A partly filled 5f shell has several states in r²SCAN, and a calculation can end in one that is up to 0.1 eV per atom above the lowest, with another gap and another ranking of the magnetic orders.", "The ground state's moments on neptunium are the spins alone, without the orbital moments that spin–orbit coupling brings. The real moments on neptunium, and their order, may be quite different, or they may vanish.", "r²SCAN puts the filled 5f levels of neptunium too high and the empty ones too low, so the real gap may be much wider than r²SCAN's.", "r²SCAN can choose the wrong magnetic order, or give one to a crystal that really has none."], "values": {"band_gap_eV": 1.45, "gap_type": "indirect", "least_direct_gap_eV": 1.68, "band_gap_with_spin_orbit_eV": null}, "structure": {"cell": {"a": 6.612, "b": 3.988, "c": 7.143, "beta": 111.16}, "sites": [["Li", "1a", 0, 0, 0], ["Li", "1f", 0, 0.5, 0.5], ["Pb", "1e", 0.5, 0.5, 0], ["Np", "1g", 0.5, 0, 0.5], ["S", "2m", 0.2469, 0, 0.7149], ["S", "2n", 0.2464, 0.5, 0.2618]], "relaxed_in": "r²SCAN", "starting_structure": "a calculated one from the Alexandria database"}, "ground_state": {"method": "r²SCAN", "program": "dft", "energy_above_hull_meV_per_atom": 35, "band_gap_eV": 0.72, "band_gap_with_spin_orbit_eV": 0.67, "magnetic_order": "antiferromagnetic"}, "notes_on_the_results": {"notes": ["HSE06 with spin–orbit coupling isn't set up here for magnets. The change that the coupling makes in r²SCAN would leave a gap of 1.40 eV, but what it does to this partly filled shell there needn't hold in HSE06."]}, "run_times": {"this_property": ["HSE06 single point with band energies, 2 runs (16 atoms, 30 k-points, bands at 10 k-points, spin-polarised): 12 to 13 min each on 16 vCPUs (Intel Xeon).", "PBEsol+U single point, 2 runs (16 atoms, 8 k-points, spin-polarised): 16 s to 1.7 min each on 4 vCPUs (Intel Xeon).", "PBEsol+U search for the lowest filling of the orbitals (16 atoms, 8 k-points, spin-polarised, light settings): 3.6 min on 4 vCPUs (Intel Xeon).", "Together these used 6.9 vCPU-hours."]}}